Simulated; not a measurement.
{"series": "recombinative desorption, as the site's atoms change (reaction: Cl* + H* → HCl(g); crystal: Si; face: (001)-2×1; cover of the other sites: none; site: facing atoms of two dimer rows)", "what_changes": "the site's atoms", "about": "These values are gathered from the members' own records, and the series may have further members that aren't given here. A pair of members is compared in the methods that have both. The methods disagree on it if two put it in opposite orders, each by more than any stated margin, and it's otherwise too close to tell if one is within that margin. Signs are counted likewise. A percentage is null where the mean size is within the margin. Agreement between methods doesn't show that they're right.", "quantities": [{"quantity": "the barrier from the lowest earlier minimum on the surface to the saddle, in eV", "methods_and_checks": ["Plane-wave PAW DFT on slabs in the DFT code, with no zero-point terms. A learned potential proposed the structures, r²SCAN+rVV10 converged them, and any other method is a single point on those. This sort of step missed our check against measurements. Against 6 measured barriers to the desorption of H₂ from Si, Ge and diamond, and of HCl and HBr from Ge, with zero-point terms added and the lowest of our mechanisms for each, r²SCAN+rVV10 was off by 0.33 eV on average (15% of their mean size), and too high in 4. On the same structures the error was 0.34 eV (15%) in HSE06-D3(BJ), 0.43 eV (19%) in rev-vdW-DF2, 0.49 eV (21%) in RPBE. Of 8 differences over 0.3 eV between those cases, r²SCAN+rVV10 had the right sign in 8, and was off by 0.63 eV (39%) on average. Most of the references rest on desorption peaks with an assumed prefactor, and are uncertain by about 15%. The largest misses, on diamond, are each for one mechanism. RPBE has no dispersion term, so can put a state that dispersion binds, as it does a large adsorbed molecule, far too high. The methods' agreement is therefore also counted without it."], "members": [{"member": "at facing atoms of two dimer rows (Ge–Cl and Ge–H)", "note": "Its own record lists a doubt.", "r²SCAN+rVV10": 1.5, "HSE06-D3(BJ)": 1.47, "rev-vdW-DF2": 1.02, "RPBE": 1.12}, {"member": "at facing atoms of two dimer rows (Si–Cl and Ge–H)", "note": "Its own record lists a doubt.", "r²SCAN+rVV10": 1.97, "HSE06-D3(BJ)": 1.9, "rev-vdW-DF2": 1.48, "RPBE": 1.57}, {"member": "at facing atoms of two dimer rows (Si–Cl and Si–H)", "note": "Its own record lists a doubt.", "r²SCAN+rVV10": 2.35, "HSE06-D3(BJ)": 2.21, "rev-vdW-DF2": 1.88, "RPBE": 1.94}], "agreement": {"margin": 0.03, "all methods but RPBE": {"on_each_member's_sign": {"agree": 3, "disagree": 0}, "on_each_pair's_order": {"agree": 3, "disagree": 0}}, "all methods": {"on_each_member's_sign": {"agree": 3, "disagree": 0}, "on_each_pair's_order": {"agree": 3, "disagree": 0}}, "HSE06-D3(BJ) against r²SCAN+rVV10": {"on_each_member's_sign": {"agree": 3, "disagree": 0}, "on_each_pair's_order": {"agree": 3, "disagree": 0}, "mean_difference": -0.08, "mean_absolute_difference_as_percent_of_the_mean_size": 4.1, "mean_absolute_difference_in_changes_between_members_as_percent_of_their_mean_size": 12.9}, "rev-vdW-DF2 against r²SCAN+rVV10": {"on_each_member's_sign": {"agree": 3, "disagree": 0}, "on_each_pair's_order": {"agree": 3, "disagree": 0}, "mean_difference": -0.48, "mean_absolute_difference_as_percent_of_the_mean_size": 24.7, "mean_absolute_difference_in_changes_between_members_as_percent_of_their_mean_size": 2.4}, "RPBE against r²SCAN+rVV10": {"on_each_member's_sign": {"agree": 3, "disagree": 0}, "on_each_pair's_order": {"agree": 3, "disagree": 0}, "mean_difference": -0.397, "mean_absolute_difference_as_percent_of_the_mean_size": 20.4, "mean_absolute_difference_in_changes_between_members_as_percent_of_their_mean_size": 3.5}}}, {"quantity": "the largest rise on the whole way from the reactants to the products, any desorption included, in eV", "methods_and_checks": ["Plane-wave PAW DFT on slabs in the DFT code, with no zero-point terms. A learned potential proposed the structures, r²SCAN+rVV10 converged them, and any other method is a single point on those. This sort of step missed our check against measurements. Against 6 measured barriers to the desorption of H₂ from Si, Ge and diamond, and of HCl and HBr from Ge, with zero-point terms added and the lowest of our mechanisms for each, r²SCAN+rVV10 was off by 0.33 eV on average (15% of their mean size), and too high in 4. On the same structures the error was 0.34 eV (15%) in HSE06-D3(BJ), 0.43 eV (19%) in rev-vdW-DF2, 0.49 eV (21%) in RPBE. Of 8 differences over 0.3 eV between those cases, r²SCAN+rVV10 had the right sign in 8, and was off by 0.63 eV (39%) on average. Most of the references rest on desorption peaks with an assumed prefactor, and are uncertain by about 15%. The largest misses, on diamond, are each for one mechanism. RPBE has no dispersion term, so can put a state that dispersion binds, as it does a large adsorbed molecule, far too high. The methods' agreement is therefore also counted without it."], "members": [{"member": "at facing atoms of two dimer rows (Ge–Cl and Ge–H)", "note": "Its own record lists a doubt.", "r²SCAN+rVV10": 1.81, "HSE06-D3(BJ)": 1.7, "rev-vdW-DF2": 1.3, "RPBE": 1.12}, {"member": "at facing atoms of two dimer rows (Si–Cl and Ge–H)", "note": "Its own record lists a doubt.", "r²SCAN+rVV10": 2.29, "HSE06-D3(BJ)": 2.17, "rev-vdW-DF2": 1.77, "RPBE": 1.57}, {"member": "at facing atoms of two dimer rows (Si–Cl and Si–H)", "note": "Its own record lists a doubt.", "r²SCAN+rVV10": 2.75, "HSE06-D3(BJ)": 2.6, "rev-vdW-DF2": 2.28, "RPBE": 1.94}], "agreement": {"margin": 0.03, "all methods but RPBE": {"on_each_member's_sign": {"agree": 3, "disagree": 0}, "on_each_pair's_order": {"agree": 3, "disagree": 0}}, "all methods": {"on_each_member's_sign": {"agree": 3, "disagree": 0}, "on_each_pair's_order": {"agree": 3, "disagree": 0}}, "HSE06-D3(BJ) against r²SCAN+rVV10": {"on_each_member's_sign": {"agree": 3, "disagree": 0}, "on_each_pair's_order": {"agree": 3, "disagree": 0}, "mean_difference": -0.127, "mean_absolute_difference_as_percent_of_the_mean_size": 5.5, "mean_absolute_difference_in_changes_between_members_as_percent_of_their_mean_size": 4.3}, "rev-vdW-DF2 against r²SCAN+rVV10": {"on_each_member's_sign": {"agree": 3, "disagree": 0}, "on_each_pair's_order": {"agree": 3, "disagree": 0}, "mean_difference": -0.5, "mean_absolute_difference_as_percent_of_the_mean_size": 21.9, "mean_absolute_difference_in_changes_between_members_as_percent_of_their_mean_size": 5.3}, "RPBE against r²SCAN+rVV10": {"on_each_member's_sign": {"agree": 3, "disagree": 0}, "on_each_pair's_order": {"agree": 3, "disagree": 0}, "mean_difference": -0.74, "mean_absolute_difference_as_percent_of_the_mean_size": 32.4, "mean_absolute_difference_in_changes_between_members_as_percent_of_their_mean_size": 12.8}}}, {"quantity": "the reaction energy, in eV", "methods_and_checks": ["Plane-wave PAW DFT on slabs in the DFT code, with no zero-point terms. A learned potential proposed the structures, r²SCAN+rVV10 converged them, and any other method is a single point on those. This sort of step missed our check against measurements. Against 6 measured barriers to the desorption of H₂ from Si, Ge and diamond, and of HCl and HBr from Ge, with zero-point terms added and the lowest of our mechanisms for each, r²SCAN+rVV10 was off by 0.33 eV on average (15% of their mean size), and too high in 4. On the same structures the error was 0.34 eV (15%) in HSE06-D3(BJ), 0.43 eV (19%) in rev-vdW-DF2, 0.49 eV (21%) in RPBE. Of 8 differences over 0.3 eV between those cases, r²SCAN+rVV10 had the right sign in 8, and was off by 0.63 eV (39%) on average. Most of the references rest on desorption peaks with an assumed prefactor, and are uncertain by about 15%. The largest misses, on diamond, are each for one mechanism. RPBE has no dispersion term, so can put a state that dispersion binds, as it does a large adsorbed molecule, far too high. The methods' agreement is therefore also counted without it."], "members": [{"member": "at facing atoms of two dimer rows (Ge–Cl and Ge–H)", "note": "Its own record lists a doubt.", "r²SCAN+rVV10": 1.81, "HSE06-D3(BJ)": 1.7, "rev-vdW-DF2": 1.3, "RPBE": 0.96}, {"member": "at facing atoms of two dimer rows (Si–Cl and Ge–H)", "note": "Its own record lists a doubt.", "r²SCAN+rVV10": 2.29, "HSE06-D3(BJ)": 2.17, "rev-vdW-DF2": 1.77, "RPBE": 1.43}, {"member": "at facing atoms of two dimer rows (Si–Cl and Si–H)", "note": "Its own record lists a doubt.", "r²SCAN+rVV10": 2.75, "HSE06-D3(BJ)": 2.6, "rev-vdW-DF2": 2.28, "RPBE": 1.94}], "agreement": {"margin": 0.03, "all methods but RPBE": {"on_each_member's_sign": {"agree": 3, "disagree": 0}, "on_each_pair's_order": {"agree": 3, "disagree": 0}}, "all methods": {"on_each_member's_sign": {"agree": 3, "disagree": 0}, "on_each_pair's_order": {"agree": 3, "disagree": 0}}, "HSE06-D3(BJ) against r²SCAN+rVV10": {"on_each_member's_sign": {"agree": 3, "disagree": 0}, "on_each_pair's_order": {"agree": 3, "disagree": 0}, "mean_difference": -0.127, "mean_absolute_difference_as_percent_of_the_mean_size": 5.5, "mean_absolute_difference_in_changes_between_members_as_percent_of_their_mean_size": 4.3}, "rev-vdW-DF2 against r²SCAN+rVV10": {"on_each_member's_sign": {"agree": 3, "disagree": 0}, "on_each_pair's_order": {"agree": 3, "disagree": 0}, "mean_difference": -0.5, "mean_absolute_difference_as_percent_of_the_mean_size": 21.9, "mean_absolute_difference_in_changes_between_members_as_percent_of_their_mean_size": 5.3}, "RPBE against r²SCAN+rVV10": {"on_each_member's_sign": {"agree": 3, "disagree": 0}, "on_each_pair's_order": {"agree": 3, "disagree": 0}, "mean_difference": -0.84, "mean_absolute_difference_as_percent_of_the_mean_size": 36.8, "mean_absolute_difference_in_changes_between_members_as_percent_of_their_mean_size": 5.3}}}]}